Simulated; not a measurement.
{"formula": "SrZnAl", "space_group": "P-6m2", "property": "relaxed structure and formation energy", "method": {"name": "r²SCAN", "program": "dft", "known_error": "On alloys and other crystals with few anions or none in our tests, it missed measured formation enthalpies by 0.05 eV per atom and volumes by 1.5% on average. Its competing phases and elements may have used any of our builds. Put on one zero, their energies agreed within 0.13 meV per atom in nine of ten, but about one magnetic run in fifty ended in another state."}, "notes": ["A learned potential took the relaxation's first steps, and DFT finished it. No distortion of lower symmetry was looked for, except any that an order of spins or orbitals brings, so the crystal may be unstable against one.", "The hull is built from a list of measured and predicted phases of these elements, in the same method. Most of those were relaxed by a learned potential and then loosely by DFT, which in a few left the potential's cell as it was.", "The states at the Fermi level are averaged over about 0.1 eV.", "The formation energy is relative to fcc Sr (ferromagnetic in r²SCAN, unlike the real metal; the moments lower that metal by about 8 meV per Sr atom), hcp Zn and fcc Al."], "values": {"formation_energy_eV_per_atom": -0.246, "energy_above_hull_meV_per_atom": 42, "cohesive_energy_eV_per_atom": 2.53, "band_gap_eV": 0.0, "states_at_fermi_level_per_eV_per_atom": 0.59, "unenhanced_sommerfeld_coefficient_mJ_per_K2_per_mol_of_atoms": 1.4, "density_g_per_cm3": 3.87, "volume_Å3_per_atom": 25.71, "magnetic_order": "none", "dimensions_of_bonding": 3, "is_polar": false, "nearest_neighbours_Å": {"Zn–Al": 2.67, "Sr–Zn": 3.39}, "neighbours": {"Sr": "6 Zn at 3.39 Å and 6 Al at 3.39 Å", "Zn": "3 Al at 2.67 Å and 6 Sr at 3.39 Å", "Al": "3 Zn at 2.67 Å and 6 Sr at 3.39 Å"}, "lowest_mixture_of_other_formulas": [{"formula": "Sr2Zn2Al", "space_group": "Immm", "share_of_atoms": 0.463, "formation_energy_eV_per_atom": -0.257, "structure_is_from": "Alexandria"}, {"formula": "SrZn2Al2", "space_group": "I4/mmm", "share_of_atoms": 0.37, "formation_energy_eV_per_atom": -0.329, "structure_is_by_analogy": true}, {"formula": "Sr4Al5", "space_group": "P6_3/mmc", "share_of_atoms": 0.167, "formation_energy_eV_per_atom": -0.282, "structure_is_by_analogy": true}], "energy_above_that_mixture_meV_per_atom": 42}, "structure": {"cell": {"a": 4.623, "c": 4.167}, "sites": [["Sr", "1a", 0, 0, 0], ["Zn", "1d", "1/3", "2/3", 0.5], ["Al", "1f", "2/3", "1/3", 0.5]], "relaxed_in": "r²SCAN", "before_relaxation": {"source": "a calculated one from the Alexandria database", "space_group": "P-6m2", "cell": {"a": 4.685, "c": 4.07}, "sites": [["Sr", "1a", 0, 0, 0], ["Zn", "1d", "1/3", "2/3", 0.5], ["Al", "1f", "2/3", "1/3", 0.5]]}}, "notes_on_the_results": {"notes": ["Another structure of this formula, one from Alexandria in space group C2/m, lies 26 meV per atom below the crystal. That structure has a formation energy of −0.272 eV per atom and 24.4 Å³ per atom, and is listed with 6 atoms in its primitive cell. On its own mesh of k-points, that structure's gap is zero in r²SCAN.", "No lower state came from starting with parallel spins."]}, "run_times": {"relaxation_and_ground_state": ["The learned potential PET-MAD, first guess at the structure, which DFT may not use (3 atoms): 11 s on 4 vCPUs (AMD EPYC).", "r²SCAN single point, 4 runs (3 atoms): from 5 s (576 k-points, light settings) to 12 s (576 k-points, spin-polarised, light settings) on 4 vCPUs (Intel Xeon), summing to 34 s.", "r²SCAN relaxation (3 atoms, 576 k-points, 4 steps): 9 s on 4 vCPUs (Intel Xeon).", "r²SCAN relaxation (3 atoms, 3,136 k-points, 6 steps): 14 s on 16 vCPUs (Intel Xeon).", "r²SCAN single point with band energies (3 atoms, 810 k-points, bands at 224 k-points): 12 s on 4 vCPUs (Intel Xeon).", "Together these used 8.1 vCPU-minutes."]}}